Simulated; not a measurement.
{"formula": "BaAg2SiTe3Se", "space_group": "P1", "property": "Seebeck coefficient against doping and temperature", "of": {"carriers": "electrons"}, "method": {"name": "Boltzmann equation at a constant relaxation time, on r²SCAN's bands with spin–orbit coupling and without rVV10", "program": "The DFT code and BoltzTraP2 26.3.1", "known_error": "In our tests on 18 doped crystals with gaps under 1 eV in r²SCAN, it missed 76 measured coefficients by 24 μV/K in the median, and nine in ten by under 100."}, "notes": ["BoltzTraP2 interpolated the bands from 281 k-points that symmetry leaves distinct, and misses further points near the edges by about 2 meV.", "The undoped values hang on the gap, and the coefficient above all on the assumption that electrons and holes have the same relaxation time. At 300 K they hold only for a perfect crystal, since a real one's defects can outnumber so few carriers.", "Each mass is that of one parabolic band with as many electrons and the same conductivity or Seebeck coefficient. Those are of the electrons alone, and count the undoped crystal's own among them.", "The values without an axis are for grains of all orientations side by side. In so low a symmetry the axes are the conductivity's principal ones, which are found anew at each doping and temperature.", "While one sign of carrier conducts, the coefficient depends on how the relaxation time changes with energy, and not on its length. The second set of values has scattering in proportion to the density of states, which in doped crystals missed measurements by more, nearly always falling short, and sometimes had the wrong sign.", "Doping only moves the Fermi level in the static crystal's bands, which is crude at 10²¹ per cm³. Phonon drag and polarons are left out, and whether the crystal can be so doped or so heated isn't calculated.", "The remaining notes are on the crystal's structure and ground state.", "The ground state's two gaps alone don't show whether spin–orbit coupling has inverted the bands.", "r²SCAN+rVV10 puts Cu's and Ag's filled d levels too high, so such a compound's gap is typically 0.6 to 1.1 eV too narrow, and can close."], "caution": "Some of these results are doubtful; see the notes after them.", "values": {"net_doping_per_cm3": [1e+18, 1e+19, 1e+20, 1e+21], "seebeck_coefficient_microvolt_per_K": {"300 K": [-379, -200, -59, null], "600 K": [-42, -242, -112, null], "900 K": [8, -117, -157, null]}, "seebeck_coefficient_with_scattering_by_density_of_states_microvolt_per_K": {"300 K": [-334, -162, -35, null], "600 K": [17, -186, -68, null], "900 K": [50, -47, -91, null]}, "seebeck_coefficient_by_axis_microvolt_per_K": {"best conducting": {"300 K": [-382, -198, -58, null], "600 K": [-27, -250, -110, null], "900 K": [37, -132, -156, null]}, "second": {"300 K": [-377, -201, -61, null], "600 K": [-35, -237, -116, null], "900 K": [7, -105, -166, null]}, "third": {"300 K": [-377, -202, -59, null], "600 K": [-70, -234, -109, null], "900 K": [-33, -110, -148, null]}}, "conductivity_over_relaxation_time_1e18_per_ohm_m_s": {"300 K": [0.064, 0.64, 6.1, null], "600 K": [0.3, 0.67, 5.8, null], "900 K": [1.0, 1.2, 5.5, null]}, "conductivity_over_relaxation_time_by_axis_1e18_per_ohm_m_s": {"best conducting": {"300 K": [0.082, 0.81, 7.5, null], "600 K": [0.35, 0.83, 7.2, null], "900 K": [1.2, 1.3, 6.7, null]}, "second": {"300 K": [0.061, 0.6, 5.9, null], "600 K": [0.31, 0.65, 5.7, null], "900 K": [1.1, 1.2, 5.5, null]}, "third": {"300 K": [0.051, 0.5, 4.9, null], "600 K": [0.25, 0.54, 4.7, null], "900 K": [0.83, 0.95, 4.3, null]}}, "undoped_seebeck_coefficient_microvolt_per_K": {"300 K": 48, "600 K": 30, "900 K": 24}, "undoped_seebeck_coefficient_with_scattering_by_density_of_states_microvolt_per_K": {"300 K": 127, "600 K": 75, "900 K": 61}, "undoped_seebeck_coefficient_by_axis_microvolt_per_K": {"best conducting": {"300 K": 98, "600 K": 67, "900 K": 55}, "second": {"300 K": 55, "600 K": 33, "900 K": 24}, "third": {"300 K": -34, "600 K": -29, "900 K": -23}}, "undoped_conductivity_over_relaxation_time_1e18_per_ohm_m_s": {"300 K": 0.014, "600 K": 0.3, "900 K": 1.1}, "undoped_conductivity_over_relaxation_time_by_axis_1e18_per_ohm_m_s": {"best conducting": {"300 K": 0.016, "600 K": 0.35, "900 K": 1.2}, "second": {"300 K": 0.014, "600 K": 0.31, "900 K": 1.1}, "third": {"300 K": 0.011, "600 K": 0.24, "900 K": 0.83}}, "undoped_carriers_of_each_sign_per_cm3": {"300 K": 9.4e+16, "600 K": 2.1e+18, "900 K": 8e+18}, "fermi_level_above_the_conduction_band_bottom_eV": {"300 K": [-0.05, 0.02, 0.17, null], "600 K": [-0.11, -0.03, 0.15, null], "900 K": [-0.12, -0.08, 0.12, null]}, "conductivity_mass_in_electron_masses": {"300 K": [0.45, 0.44, 0.46, null], "600 K": [0.45, 0.46, 0.48, null], "900 K": [0.48, 0.49, 0.52, null]}, "seebeck_mass_in_electron_masses": {"300 K": [0.45, 0.45, 0.43, null], "600 K": [0.44, 0.44, 0.44, null], "900 K": [0.46, 0.46, 0.49, null]}, "highest_power_factor_over_relaxation_time_1e10_W_per_m_K2_s": {"300 K": 3.8, "600 K": 12, "900 K": 20}, "doping_at_that_power_factor_per_cm3": {"300 K": 7e+20, "600 K": 8e+20, "900 K": 8e+20}, "seebeck_coefficient_at_that_power_factor_microvolt_per_K": {"300 K": -35, "600 K": -60, "900 K": -82}, "with_a_coefficient_of_at_least_100_microvolt_per_K": {"highest_power_factor_over_relaxation_time_1e10_W_per_m_K2_s": {"300 K": 2.8, "600 K": 7.4, "900 K": 17}, "doping_at_that_power_factor_per_cm3": {"300 K": 2e+19, "600 K": 7e+19, "900 K": 4e+20}, "seebeck_coefficient_at_that_power_factor_microvolt_per_K": {"300 K": -138, "600 K": -135, "900 K": -100}}, "gap_of_these_bands_eV": 0.22}, "structure": {"cell": {"a": 6.683, "b": 6.828, "c": 6.852, "alpha": 112.75, "beta": 113.96, "gamma": 100.95}, "sites": [["Ag", "1a", 0, 0, 0], ["Ag", "1a", 0.3298, 0.3334, 0.959], ["Ba", "1a", 0.1504, 0.6768, 0.4561], ["Si", "1a", 0.6837, 0.1622, 0.4627], ["Te", "1a", 0.3242, 0.8071, 0.0724], ["Te", "1a", 0.6249, 0.5151, 0.4632], ["Te", "1a", 0.6971, 0.1958, 0.8477], ["Se", "1a", 0.0277, 0.1531, 0.4764]], "relaxed_in": "r²SCAN+rVV10", "starting_structure": "a calculated one from the Open Quantum Materials Database"}, "ground_state": {"method": "r²SCAN+rVV10", "program": "dft", "energy_above_hull_meV_per_atom": 35, "magnetic_order": "none"}, "notes_on_the_results": {"notes": ["The undoped crystal's own electrons and holes change the coefficient by 10 μV/K or more up to 10¹⁸ per cm³ at 300 K, up to 10¹⁹ at 600 K and up to 10¹⁹ at 900 K, and the second set's often at heavier doping and lower temperature too. Those values, of which some even have their sign reversed, hang on the gap, and on giving electrons and holes the same relaxation time. r²SCAN usually makes a gap too narrow. HSE06 gives these bands a gap of 0.55 eV.", "The bands have a gap of 0.22 eV, against a gap of 0.18 eV without spin–orbit coupling.", "Within 0.3 eV of their bottom, the conduction bands have minima at the zone-boundary point k = (0.5, 0.5, −0.5) (one valley). Here k is in the reciprocal axes of the conventional cell. Valleys with a barrier of under 15 meV between them count as one.", "A null Seebeck coefficient at one doping is where the Fermi level would lie over 0.5 eV beyond the gap, which wasn't calculated.", "The highest power factor is sought among the dopings of 10¹⁷ to 10²¹ per cm³ that give the coefficient the carriers' own sign, and leave the Fermi level within 0.5 eV of the gap. At 300 and 600 K it is still rising at one of those limits. At 300, 600 and 900 K its coefficient is under 100 μV/K in size, so the carriers' own conduction of heat would leave a poor thermoelectric."]}, "run_times": {"this_property": ["r²SCAN single point (8 atoms, 48 k-points): 17 s on 4 vCPUs (AMD EPYC).", "r²SCAN single point (8 atoms, 180 k-points): 17 s on 16 vCPUs (AMD EPYC).", "r²SCAN single point with band energies (8 atoms, 100 k-points, bands at 260 k-points): 23 s on 16 vCPUs (AMD EPYC).", "r²SCAN single point with band energies (8 atoms, 100 k-points, bands at 7 k-points): 21 s on 4 vCPUs (AMD EPYC).", "r²SCAN+SOC single point with band energies, 3 runs (8 atoms, 96 k-points): from 41 s (bands at 92 k-points) to 67 s (bands at 113 k-points) on 16 vCPUs, summing to 2.7 min.", "BoltzTraP2, band interpolation and Boltzmann transport (8 atoms, 6 bands, 281 irreducible k-points): 6 s on 4 vCPUs (Intel Xeon).", "BoltzTraP2, band interpolation and search for valleys (8 atoms, 6 bands, 281 irreducible k-points): 4 s on 4 vCPUs (Intel Xeon).", "Together these used 58 vCPU-minutes."]}}